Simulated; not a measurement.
{"series": "Loss of F from InFₙH₃₋ₙ as a radical, in the gas", "what_changes": "the number of F ligands, n", "about": "These values are gathered from the members' own records, and the series may have further members that aren't given here. A pair of members is compared in the methods that have both. The methods disagree on it if two put it in opposite orders, each by more than any stated margin, and it's otherwise too close to tell if one is within that margin. Signs are counted likewise. A percentage is null where the mean size is within the margin. Agreement between methods doesn't show that they're right.", "quantities": [{"quantity": "the reaction's enthalpy at 298 K, in kJ/mol", "methods_and_checks": ["Single points, in Gaussian bases, on PBE0-D3(BJ) structures, with shared vibrational and spin–orbit terms. CCSD(T) is in a triple-zeta basis, with MP2's correction to quadruple zeta. A member may never have been made. The check that follows covers only the members that are marked as within it. On 36 measured main-group bond enthalpies (nearly all to H, halogens or alkyls, and none of them to Ga or In), ωB97M-V is off by a mean of 10 kJ/mol (3.1%), and passes the marks that were set beforehand."], "members": [{"member": "InH2F", "ωB97M-V": 498.4, "PBE0-D3(BJ)": 483.0, "r²SCAN-D4": 493.8, "ωB97M(2)": 497.6, "CCSD(T)": 495.4}, {"member": "InHF2", "ωB97M-V": 467.6, "PBE0-D3(BJ)": 450.2, "r²SCAN-D4": 459.0, "ωB97M(2)": 465.5, "CCSD(T)": 464.0}, {"member": "InF3", "ωB97M-V": 425.8, "PBE0-D3(BJ)": 409.1, "r²SCAN-D4": 417.9, "ωB97M(2)": 424.4, "CCSD(T)": 424.9}], "agreement": {"margin": 4.0, "all methods": {"on_each_member's_sign": {"agree": 3, "disagree": 0}, "on_each_pair's_order": {"agree": 3, "disagree": 0}}, "PBE0-D3(BJ) against ωB97M-V": {"on_each_member's_sign": {"agree": 3, "disagree": 0}, "on_each_pair's_order": {"agree": 3, "disagree": 0}, "mean_difference": -16.5, "mean_absolute_difference_as_percent_of_the_mean_size": 3.6, "mean_absolute_difference_in_changes_between_members_as_percent_of_their_mean_size": 2.8}, "r²SCAN-D4 against ωB97M-V": {"on_each_member's_sign": {"agree": 3, "disagree": 0}, "on_each_pair's_order": {"agree": 3, "disagree": 0}, "mean_difference": -7.03, "mean_absolute_difference_as_percent_of_the_mean_size": 1.5, "mean_absolute_difference_in_changes_between_members_as_percent_of_their_mean_size": 5.5}, "ωB97M(2) against ωB97M-V": {"on_each_member's_sign": {"agree": 3, "disagree": 0}, "on_each_pair's_order": {"agree": 3, "disagree": 0}, "mean_difference": -1.43, "mean_absolute_difference_as_percent_of_the_mean_size": 0.3, "mean_absolute_difference_in_changes_between_members_as_percent_of_their_mean_size": 1.8}, "CCSD(T) against ωB97M-V": {"on_each_member's_sign": {"agree": 3, "disagree": 0}, "on_each_pair's_order": {"agree": 3, "disagree": 0}, "mean_difference": -2.5, "mean_absolute_difference_as_percent_of_the_mean_size": 0.5, "mean_absolute_difference_in_changes_between_members_as_percent_of_their_mean_size": 3.7}}}, {"quantity": "the length of the bond that breaks, in Å", "methods_and_checks": ["Relaxed in PBE0-D3(BJ), in the DFT code. On 33 measured gas-phase bond lengths, PBE0-D3(BJ) is off by a mean of 0.009 Å (0.5%), and passes the marks that were set beforehand."], "members": [{"member": "InH2F", "PBE0-D3(BJ)": 1.962}, {"member": "InHF2", "PBE0-D3(BJ)": 1.935}, {"member": "InF3", "PBE0-D3(BJ)": 1.919}]}]}